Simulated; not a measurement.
{"formula": "HfVB3", "space_group": "Cmcm", "property": "optical response and colour of a metal", "method": {"name": "r²SCAN", "program": "dft", "known_error": "In our tests on 21 metals, its reflectance near 633 nm missed the measured one by 4 percentage points in the median, but by 19 to 28 in copper, TiN and AuAl₂, and in an earlier test by 38 in VN."}, "notes": ["The spectrum is that of independent particles, without local fields or spin–orbit coupling. The free electrons' damping isn't calculated, but taken as 0.1 eV. The transitions between bands are smeared by 0.1 eV, and their lifetimes, which would smooth peaks and dips, are left out.", "A reflectance is a flat surface's at normal incidence, and the colour is that of its mirror reflection in daylight. They and ε are means over polarisations. The film is free-standing and has that mean ε, and the sunlight is AM1.5G. The sphere is far smaller than the wavelength, and a value for a range is a mean over photon energy.", "The lowest plasmon is taken as the first energy at which ε₁ rises through zero with an ε₂ under 2, or under 5 if that zero is sharp. The strongest peak of energy loss can lie far higher. Over 8 eV ε₁ often grazes zero, so the plasmon can be many eV wide, and another zero could have counted. Its energy hasn't been tested against measurement."], "structure": {"cell": {"a": 3.293, "b": 18.906, "c": 3.082}, "sites": [["Hf", "4c", 0, 0.0733, 0.25], ["V", "4c", 0, 0.7932, 0.25], ["B", "4c", 0, 0.3776, 0.25], ["B", "4c", 0, 0.4759, 0.25], ["B", "4c", 0, 0.6724, 0.25]], "relaxed_in": "r²SCAN", "starting_structure": "a calculated one from the Alexandria database"}, "values": {"unscreened_plasma_energy_of_free_electrons_eV": 3.37, "least_unscreened_plasma_energy_over_polarisations_eV": 3.17, "polarisation_of_plasmon_and_onset": "along c", "lowest_plasmon_eV": 22.93, "interband_onset_eV": null, "reflectance_percent": {"450 nm": 50, "550 nm": 50, "633 nm": 53, "650 nm": 53}, "permittivity_at_633_nm": {"ε1": 2.4, "ε2": 21}, "interband_ε2": {"0.5 eV": 65, "0.75 eV": 44, "1 eV": 36, "1.25 eV": 31, "1.5 eV": 27, "2 eV": 21, "3 eV": 16, "5 eV": 10}, "colour_CIELAB": {"L*": 76, "a*": 3, "b*": 1, "C*": 3}, "sunlight_absorbed_by_an_opaque_piece_percent": 44, "daylight_through_a_10_nm_film_percent": 24, "width_of_hyperbolic_range_eV": 0.0, "absorption_of_a_small_sphere_in_water_um2_per_um3": {"400 to 700 nm": 13, "700 to 1350 nm": 4.8}, "mean_interband_ε2_from_800_to_2500_nm": 38}, "ground_state": {"method": "r²SCAN", "program": "dft", "energy_above_hull_meV_per_atom": 88, "magnetic_order": "none"}, "notes_on_the_results": {"notes": ["The free electrons' plasma energy is 3.37 eV (3.2 along a, 3.2 along b and 3.7 along c). The plasmon is given for light polarised along c, where the crystal conducts best. That polarisation's ε₁ first rises through zero at 1.06 eV, but with an ε₂ of 29 that is too damped to count as a plasmon. The lowest zero that is sharp, or has little loss, is the plasmon at 22.93 eV.", "For light polarised along c, the ε₂ of the transitions between bands is already over 1 at 0.3 eV, the lowest energy that is looked at, so no onset is given. A clear window, in which it stays under 1 just above the plasmon, is looked for only where the plasmon lies under 5 eV.", "At 633 nm, depending on the polarisation, it reflects 51% along a, 55% along b and 54% along c, a contrast of 4 points.", "The absorption of a small sphere of it in water has no strong, clear peak between 0.5 and 5 eV, but rises to 47 μm² per μm³ by 5 eV. The sphere's plasmon needs ε₁ near −3.5 and a small ε₂.", "From 5.23 eV to 6.66 eV, ε₁ is negative for one polarisation and positive for another, and that is the widest of several such stretches. But to count as hyperbolic it has to be larger in size than ε₂ in both, and no such range is 0.05 eV wide. Within that stretch it comes nearest at 6.32 eV, where ε is 1.6 + 8.7i along a, −1.9 + 7.6i along b and 0.64 + 8.1i along c."]}, "run_times": {"this_property": ["r²SCAN single point with independent-particle optics (10 atoms, 630 k-points, 315-point k-mesh for the optics, 104 bands, k·p interpolation between the k-points): 74 s on 4 vCPUs (AMD EPYC)."]}}